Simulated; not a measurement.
{"formula": "Pd2TiIn", "space_group": "Fm-3m", "property": "relaxed structure and ground state", "method": {"name": "vdW-DF3-opt2", "program": "VASP 6.6.1", "in_general": "The crystal is relaxed with density functional theory in VASP, a plane-wave PAW code, using vdW-DF3-opt2, a nonlocal van der Waals functional, with spin. DFT starts from a learned potential's guess (PET-MAD or PET-OMat) where that lies near the starting structure, and from the starting structure too where the guess goes far. A few collinear magnetic orders are tried wherever a moment survives, and the relaxation keeps the starting symmetry unless such an order lowers it. All this is at 0 K, for perfectly ordered crystals, without zero-point energy, spin–orbit coupling or a Hubbard U. VASP gives the energies, forces and stresses, and our own optimiser moves the atoms and the cell, with the stress corrected for the finite cutoff."}, "values": {"volume_Å3_per_atom": 16.38, "density_g_per_cm3": 9.52, "formation_energy_eV_per_atom": -0.583, "band_gap_eV": 0.0, "magnetic_order": "none"}, "structure": {"cell": {"a": 6.4}, "sites": [["Pd", "8c", 0.25, 0.25, 0.25], ["Ti", "4a", 0, 0, 0], ["In", "4b", 0.5, 0.5, 0.5]], "relaxed_in": "vdW-DF3-opt2", "starting_structure": "a calculated one from the Materials Cloud three-dimensional crystals database, as copied in the data set Massive Atomic Diversity", "before_relaxation": {"space_group": "Fm-3m", "cell": {"a": 6.359}, "sites": [["Pd", "8c", 0.25, 0.25, 0.25], ["Ti", "4a", 0, 0, 0], ["In", "4b", 0.5, 0.5, 0.5]]}}, "notes_on_the_results": {"notes": ["Relaxed Pd₂TiIn: space group Fm-3m, 4 atoms in the primitive cell, 16.38 Å³ per atom, 9.52 g/cm³", "Neighbours: Pd has 4 Ti at 2.77 Å, 4 In at 2.77 Å and 6 Pd at 3.20 Å. Ti has 8 Pd at 2.77 Å and 6 In at 3.20 Å. In has 8 Pd at 2.77 Å and 6 Ti at 3.20 Å.", "Formation energy: −0.583 eV per atom, from fcc Pd (space group Fm-3m, ferromagnetic in vdW-DF3-opt2, unlike the real metal), ω-Ti (space group P6/mmm; vdW-DF3-opt2 puts this form 12 meV per atom lower than hcp Ti) and tetragonal In (space group I4/mmm).", "Magnetism: no moments. No lower state came from starting with parallel or opposed spins.", "Band gap (vdW-DF3-opt2): none, so it is a metal. The density of states at the Fermi level, averaged over about 0.1 eV, is 0.91 per eV per atom."]}, "run_times": {"this_calculation": ["VASP, vdW-DF3-opt2 single point, 10 runs (light settings): from 19 s (4 atoms, 432 k-points) to 2.4 min (8 atoms, 256 k-points, spin-polarised) on 16 vCPUs, summing to 12 min.", "The learned potential PET-OMat, finite-difference Hessian to precondition DFT's relaxation, 2 runs (4 atoms): 7 to 8 s each on 4 vCPUs (Intel Xeon).", "VASP, vdW-DF3-opt2 relaxation, 2 runs (4 atoms, 3 steps): 73 s (7×7×7 k-mesh) and 3.5 min (12×12×12 k-mesh) on 16 vCPUs.", "VASP, vdW-DF3-opt2 single point with band energies (4 atoms, 9×9×9 k-mesh, bands at 72 k-points): 60 s on 16 vCPUs (Intel Xeon).", "Together these used 4.6 vCPU-hours."]}}